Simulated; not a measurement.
{"formula": "Fe7GaAl4", "space_group": "P-3m1", "property": "magnetic ground state among collinear orders", "method": {"name": "r²SCAN", "program": "dft", "known_error": "On metals of V to Ni other than oxides and halides in our tests, it told rightly whether a magnet has a net moment or is an antiferromagnet in 82 of 96, made strong magnets' net moments 14% too large on average, and gave moments to 13 of 22 that have no magnetic order. Its competing phases and elements may have used any of our builds. Put on one zero, their energies agreed within 0.13 meV per atom in nine of ten, but about one magnetic run in fifty ended in another state."}, "notes": ["The moments are spins alone, and a site's is that within a sphere whose radius is about 0.4 of its atom's shortest bond.", "A label such as Fe1 counts that element's sites, in the structure's order.", "Moments that are too large can reverse the polarisation's sign, as they do in iron.", "r²SCAN puts the magnetic metals Cr, Fe and Co too low in energy beside many of their compounds, so one that has been made can seem unstable, most of all where that element is among its competing phases.", "In our tests r²SCAN made most magnetic metals' net moments too large, a few by over half. A weak moment can be several times too large, and even a large one may not be real."], "caution": "Some of these results are doubtful; see the notes after them.", "values": {"magnetic_order": "ferromagnetic", "kind_of_order_is_decided_in_this_method": true, "net_moment_μB_per_formula_unit": 16.87, "magnetisation_T": 1.3, "site_moments_μB": {"Fe1": 2.4, "Fe2": 2.65, "Fe3": 2.62, "Fe4": 2.47, "Ga": -0.07, "Al1": -0.09, "Al2": -0.08}, "spin_polarisation_at_fermi_level_percent": -35, "list_of_orders": [{"order": "parallel spins", "energy_meV_per_magnetic_atom": 0}, {"order": "spins opposed in none of the Fe1–Fe2 pairs at 2.42 Å, none of the Fe2–Fe3 pairs at 2.45 Å, none of the Fe3–Fe4 pairs at 2.47 Å, all of the Fe4–Fe4 pairs at 2.83 Å and all of the Fe2–Fe4 pairs at 4.18 Å", "energy_meV_per_magnetic_atom": 33}, {"order": "spins opposed in none of the Fe1–Fe2 pairs at 2.42 Å, 1/3 of the Fe2–Fe3 pairs at 2.45 Å, none of the Fe3–Fe4 pairs at 2.47 Å, 1/3 of the Fe4–Fe4 pairs at 2.83 Å and 2/3 of the Fe2–Fe4 pairs at 4.18 Å", "energy_meV_per_magnetic_atom": 70}, {"order": "spins opposed in all of the Fe1–Fe2 pairs at 2.42 Å, 1/3 of the Fe2–Fe3 pairs at 2.45 Å, none of the Fe3–Fe4 pairs at 2.47 Å, 1/3 of the Fe4–Fe4 pairs at 2.83 Å and 2/3 of the Fe2–Fe4 pairs at 4.18 Å", "energy_meV_per_magnetic_atom": 149}]}, "structure": {"cell": {"a": 4.139, "c": 10.208}, "sites": [["Fe", "1a", 0, 0, 0], ["Fe", "2c", 0, 0, 0.2373], ["Fe", "2d", "1/3", "2/3", 0.1836], ["Fe", "2d", "1/3", "2/3", 0.4247], ["Ga", "1b", 0, 0, 0.5], ["Al", "2d", "1/3", "2/3", 0.6689], ["Al", "2d", "1/3", "2/3", 0.923]], "relaxed_in": "r²SCAN", "starting_structure": "a calculated one from the Alexandria database"}, "ground_state": {"method": "r²SCAN", "program": "dft", "energy_above_hull_meV_per_atom": 45}, "notes_on_the_results": {"notes": ["By their coarse meshes of k-points, the list's energies can be several meV off.", "The polarisation is averaged over about 0.1 eV, and is negative since it favours the minority spin.", "This is the lowest state found from 42 collinear starts. The list's distances and energies, per Fe, are from rougher runs with fewer k-points, on the structure to which parallel spins first relaxed. With the two compared states relaxed and with the full k-points, the best other state lies 17.0 meV per Fe higher. The list leaves out further states, from +78 up.", "In its magnetic order, a distortion strains the crystal by up to 2.1% and shifts atoms by up to 0.01 Å, which is averaged out in the structure that is given.", "The search for the ground state has two passes, and its times and messages cover both. That descent is used where it ends clearly lower. The competing phases had no such descent, so a magnetic one may have a lower state too, which would raise the crystal against it. Other runs, those with parallel spins too, may have ended in higher fillings of the orbitals with no warning, so the differences between the magnetic orders can be off either way.", "The filling of the orbitals can lower the symmetry, and so split sites and k-points that would be equivalent. The space group, polarity and names of k-points here are those of the structure with any slight distortion averaged out. To within 0.01 Å, the relaxed atoms themselves have the space group C2/m."]}}